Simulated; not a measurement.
{"film": "amorphous In–Ga oxide (In:Ga = 1:2)", "defect": "two H in an oxygen vacancy", "method": "Plane-wave PAW DFT in VASP 6.6.1, with the potentials In_d, Ga_d_GW, Zn, O and H, at 450 eV, in a periodic amorphous cell of about 72 metal atoms, made self-consistent at the one k-point (¼, ¼, ¼). Each run begins with a rough one in PBEsol, which in a charged cell gives a BRMIX warning, as it starts from neutral atoms. Every run is a single point at a structure that r²SCAN relaxed in our DFT code, in a cell that a learned potential had quenched. A defect's structure is a minimum from a search about one site. It needn't be the lowest there, nor its charge the stable one. The cell has one defect for about 100 O, and a uniform background cancels any charge. Its O are matched to the perfect film's by the least movement, which also names any vacant site, and a distance from the defect is from the nearest of that site and its H. r²SCAN and LAK are meta-GGAs, and HSE06 is a screened hybrid. A quadrupole coupling, as NMR sees it, is C_Q = eQV_zz/h, where V_zz is the largest principal value in size of the electric field gradient at the nucleus, with the atoms at rest and no spin. η is that tensor's asymmetry, from 0 to 1, and near 1 the sign of C_Q means little. Q is 2.85783 for ²H, −25.58 for ¹⁷O, 772 for ¹¹⁵In, 107 for ⁷¹Ga and 122 for ⁶⁷Zn, in mb (Pyykkö, Mol. Phys. 116, 1328, 2018), the last good to 8%. The cores are frozen, so their polarisation is left out. The atoms described are any H, any hydroxyl's O, the nearest metal to any H on metal and, where electrons are trapped, the nearby metal or pair of metals whose spheres gain most s electrons in r²SCAN. Beside an H, those must also match the metals that hold the electrons in our DFT code. If that leaves no O or no metal, the most changed one is added, which is that within 4 Å whose 1s level the defect moves most, up or down. In, Ga and Zn count as bonded to O within 2.65, 2.35 and 2.5 Å, and to H within 2.45, 2.2 and 2.25, and H to O within 1.3.", "film's_making": "The film is modelled by 8 cubic, periodic and stoichiometric cells of 180 atoms, with no surface and no hydrogen of their own. A learned potential cooled each from a melt, at 10 K/ps from 1,900 to 700 K, at no pressure. r²SCAN relaxed the cells to zero pressure, though a cube keeps a shear stress of about 1 GPa, and aged them: it put a vacancy (neutral, and +2) or a proton at each O, or a hydride beside each metal atom, relaxed, undid that and relaxed again, and kept any form that was over 0.04 eV lower with no O–O or metal–metal bond. A wider search can still find lower ones. A sputtered or ALD film isn't made so, and its structure may differ.", "known_errors": "Against PySCF's r²SCAN with all electrons in 11 small molecules, the gradients at In, Ga and Zn were on average 10 to 12% too small with the usual potentials, and 2 to 4% with semicore ones, which free the next s and p shells. With either they were about 4% too small at O, and 3% too large at H. In four cells of amorphous InGaZnO₄, semicore potentials raised In's by 10%, Ga's by 9% and Zn's by 4%. No value here is corrected for that. In five defects' cells with the usual potentials, a cutoff of 600 eV or four k-points moved an element's in r²SCAN by under 1% on average. No larger cell was tried, and no second code has repeated a film.", "lab_check": "Against seven measured couplings of Zn, Ga and O in crystalline oxides and hydroxides, r²SCAN's median miss was 20%, which misses our bar of 15%, LAK's 20% and HSE06's 18%. r²SCAN's were 20 to 26% too small at three Ga, 43% at the one Zn, and up to 17% too large at three O. With semicore potentials, which we tried afterwards, its median miss was 18%. We found none at In or H, or in a film.", "series": "Quadrupole couplings: pairs of H in oxygen vacancies in amorphous In–Ga oxide (In:Ga = 1:2)", "cell": {"name": "cell 4, site 120", "atoms_with_no_defect": "In24 Ga48 O108", "side_Å": 13.1, "film's_density_g/cm³": 5.82}, "charge": "+2", "hydrogen_is": "one H on metal and a hydroxyl", "metals_about_the_vacant_site_in_the_perfect_film": "Ga3", "atoms_within_4_Å_of_the_defect_or_described_below,_by_their_numbers_in_this_cell,_xyz_in_Å": "the vacant site: 0.23 -0.47 0.24; H 179: 0.00 0.00 0.00; H 180: -2.89 -1.06 0.49; O 103: -3.33 -0.18 0.40; Ga 37: 0.06 0.23 -1.66; O 148: -2.45 -2.79 0.09; Ga 32: 0.30 1.13 1.58; Ga 48: 1.18 -2.54 0.74; O 165: 2.45 -1.29 0.13; Ga 38: -5.18 -0.48 -0.09; Ga 39: -2.55 1.41 1.06; O 142: 1.96 1.69 0.54; O 77: -1.34 0.41 2.33; O 168: -0.90 2.46 0.92; Ga 57: 2.79 0.40 -0.45; O 124: 1.78 0.68 -2.06; O 92: -0.83 -1.19 -2.43; O 152: -0.95 1.70 -2.08; O 84: -4.98 -1.89 -1.26; O 151: 0.50 -3.06 -1.00; O 86: 1.36 -1.50 2.70; Ga 51: -1.27 -2.68 -1.36; Ga 71: -2.18 -3.76 1.71; O 98: -3.62 -3.06 2.78; O 162: -0.35 -3.21 1.68; In 16: -4.08 -3.69 -1.08; O 100: -6.03 -0.75 1.51; O 139: -3.28 -0.20 -2.90; O 173: -3.14 2.26 -0.67; O 130: 1.20 1.54 3.10; In 13: -5.68 -2.68 2.28; Ga 63: -2.80 1.43 -2.27; O 153: -3.86 2.19 2.06; O 90: -5.66 0.49 -1.56; In 10: -1.02 3.51 -0.99; Ga 49: 0.19 -2.72 3.39; Ga 52: -1.59 -0.24 4.05; O 158: -5.38 -4.06 0.69; O 85: -2.37 -3.76 -2.37", "nuclei": [{"nucleus": "²H of atom 179", "is": "an H on metal", "neighbours_(and_how_many_O_each_metal_has)": "Ga at 1.68 Å (3 O), Ga at 1.97 Å (4 O); nearest O at 2.64 and 2.72 Å", "C_Q_MHz": {"r²SCAN": 0.06, "LAK": 0.062, "HSE06": 0.063}, "η": {"r²SCAN": 0.18, "LAK": 0.17, "HSE06": 0.18}}, {"nucleus": "²H of atom 180", "is": "a hydroxyl's H", "neighbours_(and_how_many_O_each_metal_has)": "nearest O at 0.984 and 1.83 Å; its O has Ga at 1.89 Å (5 O), Ga at 1.94 Å (4 O)", "C_Q_MHz": {"r²SCAN": 0.235, "LAK": 0.235, "HSE06": 0.236}, "η": {"r²SCAN": 0.1, "LAK": 0.11, "HSE06": 0.1}}, {"nucleus": "¹⁷O of atom 103", "is": "a hydroxyl's O", "neighbours_(and_how_many_O_each_metal_has)": "Ga at 1.89 Å (5 O), Ga at 1.94 Å (4 O); H at 0.984 Å", "from_the_defect_Å": 0.98, "in_the_perfect_film": "Ga at 1.88 Å (5 O), Ga at 1.90 Å (4 O), Ga at 1.92 Å (4 O)", "moved_from_there_Å": 0.39, "in_the_perfect_film_in_r²SCAN": {"C_Q_MHz": 5.02, "η": 0.34}, "C_Q_MHz": {"r²SCAN": 7.32, "LAK": 7.04, "HSE06": 7.5}, "η": {"r²SCAN": 0.52, "LAK": 0.61, "HSE06": 0.51}}, {"nucleus": "⁷¹Ga of atom 37", "is": "the nearest metal to an H on metal", "neighbours": "O at 1.83, 1.83 and 1.84 Å; H at 1.68 Å; nearest metal Ga at 3.00 Å", "from_the_defect_Å": 1.68, "in_the_perfect_film": "O at 1.83, 1.83, 1.85 and 1.88 Å; nearest metal Ga at 3.01 Å", "moved_from_there_Å": 0.15, "in_the_perfect_film_in_r²SCAN": {"C_Q_MHz": 11.9, "η": 0.95}, "C_Q_MHz": {"r²SCAN": -12.5, "LAK": -12.5, "HSE06": -13.2}, "η": {"r²SCAN": 0.79, "LAK": 0.77, "HSE06": 0.78}}], "other_atoms_within_4_Å": {"columns": "the atom (and its neighbours), its distance from the defect in Å, C_Q in MHz in the perfect film in r²SCAN, the same here in r²SCAN, LAK and HSE06, and η here in r²SCAN", "rows": ["O 148 (InGa2) 1.83 4.81 -4.27 -4.12 -4.33 0.43", "Ga 32 (4 O and 1 H, was 4 O) 1.97 -28.1 23.1 23.3 24.2 0.85", "Ga 48 (5 O, was 6 O) 2.33 12.0 -16.6 -16.9 -17.3 0.84", "O 165 (Ga3, was InGa3) 2.37 2.75 5.01 4.69 5.21 0.62", "Ga 38 (4 O) 2.43 -17.7 -22.4 -22.4 -23.5 0.57", "Ga 39 (5 O) 2.55 15.2 8.8 8.8 9.0 0.35", "O 142 (In2Ga2, was In2Ga) 2.64 3.28 3.74 3.54 3.87 0.72", "O 77 (Ga3) 2.72 5.37 5.55 5.17 5.78 0.61", "O 168 (In2Ga2) 2.78 1.99 1.95 1.79 2.07 0.51", "Ga 57 (4 O) 2.79 -23.3 21.0 21.1 21.8 0.94", "O 124 (InGa2) 2.81 5.70 5.97 5.58 6.18 0.44", "O 92 (Ga3) 2.83 5.34 5.61 5.28 5.78 0.26", "O 152 (InGa2) 2.85 4.85 4.80 4.52 4.98 0.24", "O 84 (InGa2) 2.85 5.31 5.05 4.69 5.25 0.31", "O 151 (Ga3) 2.89 5.69 5.79 5.41 5.99 0.16", "O 86 (Ga3) 2.90 4.08 4.26 4.03 4.40 0.43", "Ga 51 (4 O) 2.95 22.8 -18.4 18.3 -19.1 1.00", "Ga 71 (5 O) 3.05 14.6 -10.9 -10.8 -11.2 0.73", "O 98 (In2Ga) 3.13 5.46 5.53 5.05 5.80 0.36", "O 162 (Ga3) 3.15 5.77 5.44 4.97 5.69 0.82", "In 16 (6 O) 3.28 217 257 254 268 0.70", "O 100 (In2Ga) 3.31 6.37 6.60 6.15 6.85 0.18", "O 139 (Ga3) 3.52 5.73 6.38 6.04 6.55 0.33", "O 173 (In2Ga2) 3.52 3.09 4.45 4.24 4.54 0.72", "O 130 (InGa2) 3.63 5.79 4.85 4.54 5.06 0.40", "In 13 (5 O) 3.69 132 114 111 120 0.74", "Ga 63 (4 O) 3.72 -30.9 -26.4 -26.5 -27.6 0.44", "O 153 (InGa2) 3.73 4.89 5.12 4.75 5.37 0.35", "O 90 (InGa2) 3.78 -3.57 4.28 4.02 4.48 0.78", "In 10 (6 O) 3.79 -301 -249 -247 -264 0.60", "Ga 49 (4 O) 3.88 -12.2 11.1 11.1 11.5 0.70", "Ga 52 (4 O) 3.88 -13.2 -9.9 -9.8 -10.3 0.51", "O 158 (In3Ga) 3.90 -1.41 1.43 1.37 1.46 0.67", "O 85 (InGa2) 3.97 6.01 6.09 5.81 6.26 0.25"]}, "run_times": ["r²SCAN ground state, with core levels and field gradients, in VASP, 2 runs (180 to 181 atoms): 618 to 738 s each on 16 vCPUs (AMD EPYC, Intel Xeon).", "LAK ground state, with core levels and field gradients, in VASP (181 atoms): 839 s on 16 vCPUs (Intel Xeon).", "HSE06 ground state, with core levels and field gradients, in VASP (181 atoms): 3,431 s on 16 vCPUs (Intel Xeon)."]}